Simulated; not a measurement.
{"formula": "Ba4SeS3", "space_group": "Cmmm", "property": "point defect", "of": {"defect": "interstitial Ba"}, "method": {"name": "HSE06 supercell at one k-point, with the atoms held where r²SCAN+rVV10 left them after a search in PBEsol, and corrected for its size", "program": "VASP 6.6.1, with our DFT code for the band gap and the permittivities, and pydefect 0.10.1 for the correction"}, "notes": ["Charges from +2 to 0 were calculated, in a supercell of 48 atoms whose images lie 12.1 Å apart. There, at one mean-value k-point, away from Γ, VASP relaxed six defect structures with PBEsol, and then, with r²SCAN+rVV10, the best at each charge that the defect held. A relaxation stops, often at its first step in the second functional, once it is predicted to gain under 4 meV more in the first or 8 meV in the second, and that gain is counted. One that runs out of steps may have up to 50 meV left. The size correction (after Kumagai and Oba) uses a static permittivity of 12.7.", "Only its likeliest places were calculated, so a lower one may have been missed. Only the nearest neighbours are listed, so longer bonds may be left out.", "The remaining notes are on the crystal's structure and ground state.", "The gap in r²SCAN+rVV10 is typically 20 to 30% too narrow, by our tests."], "caution": "Some of these results are doubtful; see the notes after them.", "structure": {"cell": {"a": 9.118, "b": 12.894, "c": 4.558}, "sites": [["Ba", "4g", 0.2446, 0, 0], ["Ba", "4j", 0, 0.2473, 0.5], ["Se", "2c", 0.5, 0, 0.5], ["S", "2d", 0, 0, 0.5], ["S", "4e", 0.25, 0.25, 0]], "relaxed_in": "r²SCAN+rVV10", "starting_structure": "a calculated one from the Alexandria database"}, "values": {"host_band_gap_eV": 2.99, "stable_charges": [2, 1, 0], "further_charges_may_be_stable": true, "transition_levels": [{"charges": "+2/+1", "above_valence_band_eV": null, "below_conduction_band_eV": null}, {"charges": "+1/0", "above_valence_band_eV": null, "below_conduction_band_eV": null}]}, "ground_state": {"method": "r²SCAN+rVV10", "program": "our DFT code", "energy_above_hull_meV_per_atom": 5, "magnetic_order": "none"}, "notes_on_the_results": {"notes": ["VASP then ran HSE06 on three of the defect's structures and on the perfect cell, with the atoms held. Those are the states that were stable in r²SCAN or might become so, and the hybrid hasn't tested any other charge. The valence-band top is the perfect cell's highest level, moved by r²SCAN's step from its k-point to the true top, and the gap of 3.0 eV is HSE06's by our DFT code.", "A carrier is widely spread in the hybrid. In so small a cell its exchange with itself and the size correction then make its level too deep, so that isn't settled.", "As the Fermi level rises through the gap, the defect's charge goes from +2 to +1, then 0. (+2/+1) isn't settled, and came out 2.52 eV above the valence-band top and 0.47 eV below the conduction-band bottom. (+1/0) isn't settled, and came out 2.74 eV above the valence-band top and 0.25 eV below the conduction-band bottom. No negative state was found to be stable in the gap.", "Counting from the valence-band top, the study from r²SCAN+rVV10's energies, in the same gap, has (+2/+1) at 2.68 eV; (+1/0) at 2.90 eV.", "At a charge of +2, it has 2 S at 2.83 Å, 2 Se at 2.95 Å and 4 Ba at 3.30 to 3.39 Å. At a charge of +1, with one unpaired electron and 34% of the atoms' spin on five Ba, it has 2 S at 2.85 Å, 2 Se at 2.97 Å and 4 Ba at 3.26 to 3.34 Å. At a charge of 0, it has 2 S at 2.85 Å, 2 Se at 2.96 Å and 4 Ba at 3.26 to 3.32 Å.", "At a charge of +1 and 0 a carrier has a wide orbital, which in so small a cell gains up to 0.08 eV too much by exchange with itself, so it may be bound that much less.", "No run was made at a negative charge, since the search stops where PBEsol shows no level of the defect's own for more electrons, so such a state isn't ruled out.", "HSE06 often makes so wide a gap too narrow, by a few tenths of an eV or, in the widest, by over 2 eV, so levels may lie further from one edge or both than is given, and one just inside the true gap may be missed."], "on_the_method": {"known_error": "This sort of defect wasn't checked systematically, but donors' levels deeper than 0.1 eV were 0.3 eV from measured ones on average, and anion vacancies' 0.5 eV."}}, "run_times": {"this_property": ["Our DFT code, r²SCAN single point, 2 runs (8 atoms): 7 s (32 k-points) and 11 s (128 k-points) on 4 vCPUs (AMD EPYC).", "Our DFT code, r²SCAN single point with band energies, 2 runs (8 atoms, 32 k-points): 9 s (bands at 15 k-points) and 15 s (bands at 63 k-points) on 4 vCPUs (AMD EPYC).", "Our DFT code, HSE06 single point with band energies (8 atoms, 45 k-points, bands at 3 k-points): 53 s on 16 vCPUs (Intel Xeon).", "Our DFT code, r²SCAN single point with band energies (8 atoms, 105 k-points, bands at 4 k-points): 14 s on 4 vCPUs (Intel Xeon).", "Our DFT code, r²SCAN DFPT Γ-point phonons, permittivity and Born charges with their ground state (8 atoms, 54 k-points, further k-points of its own for the field's response): 37 s on 16 vCPUs (Intel Xeon).", "pydefect, finite-size charge corrections, 8 runs: 2 to 3 s each on 4 vCPUs, summing to 18 s.", "Its runs, timed or not, include those on the perfect crystal, and the semilocal search for the defect's structures."]}}